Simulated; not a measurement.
{"formula": "BiIn2SbO8", "space_group": "Cmmm", "property": "Bader charges", "method": {"name": "r²SCAN, with Bader's analysis of the density", "program": "our DFT code", "known_error": "In our tests on over 100 crystals, our DFT code's and VASP's mean charges of an element differed by 0.01 e in the median, and by about 0.3 e at most, in perchlorates, where our DFT code's match a calculation with all the electrons."}, "notes": ["Sites are numbered by element in the order of the structure's list, and are given only where an element's atoms differ by 0.05 e or more.", "A Bader charge is not an oxidation state: in a salt it's usually smaller, and in an alloy it also counts how the atoms share the space.", "Our own script averages the atoms' charges, and gives any maximum of the density on a bond between two like atoms of a non-metal or metalloid to those atoms.", "The values leave out spin–orbit coupling.", "The remaining notes are on the crystal's structure and ground state.", "The gap of an oxide of Zn, Cd, In or tetravalent Sn in r²SCAN is often half the real one."], "structure": {"cell": {"a": 6.72, "b": 6.997, "c": 6.54}, "sites": [["Bi", "2a", 0, 0, 0], ["In", "4l", 0, 0.5, 0.2563], ["Sb", "2d", 0, 0, 0.5], ["O", "4g", 0.3039, 0, 0], ["O", "4h", 0.2911, 0, 0.5], ["O", "8n", 0, 0.1865, 0.2625]], "relaxed_in": "r²SCAN", "starting_structure": "a calculated one from the Alexandria database"}, "values": {"mean_charges_e": {"Bi": 2.64, "In": 2.05, "Sb": 3.07, "O": -1.23}, "charges_of_unlike_sites_e": {"O1": -1.19, "O2": -1.28, "O3": -1.22}, "mean_basin_volumes_Å3": {"Bi": 13.0, "In": 11.4, "Sb": 9.3, "O": 13.6}}, "ground_state": {"method": "r²SCAN", "program": "our DFT code", "energy_above_hull_meV_per_atom": 31, "magnetic_order": "none"}, "run_times": {"this_property": ["Our DFT code, r²SCAN single point with Bader charges (12 atoms, 256 k-points): 15 s on 4 vCPUs (AMD EPYC)."]}}